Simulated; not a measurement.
{"formula": "KHS2O7", "space_group": "P2_1/c", "property": "electronic permittivity and Born charges", "method": {"name": "HSE06 perturbation theory, with the ions held, on the structure from r²SCAN", "program": "dft", "known_error": "In our tests of HSE06 on 19 crystals without moments, the electronic permittivity was typically 2% from the measured one, and at worst 35% too low, but no tested crystal was molecular or hydrogen-bonded."}, "notes": ["The indices and the reflectance, at normal incidence, hold well below the gap and above the vibrations, and the polarisability is by Clausius and Mossotti's relation. A single permittivity is a mean over directions, and the single index and the reflectance follow from the mean electronic permittivity. The principal indices are listed lowest first, and the birefringence is their spread.", "Tensors have x along a and y in the plane of a and b, and a Born tensor is that of the atom at its site's listed position, with a row for each direction of the field. An element's sites are numbered in the structure's order.", "The structure's stability wasn't tested in HSE06.", "The remaining notes are on the crystal's structure and ground state.", "The gap in r²SCAN is typically 20 to 30% too narrow, by our tests."], "structure": {"cell": {"a": 7.229, "b": 10.523, "c": 8.332, "beta": 107.99}, "sites": [["K", "4e", 0.158, 0.2041, 0.0375], ["H", "4e", 0.3971, 0.554, 0.2144], ["S", "4e", 0.1716, 0.5571, 0.8868], ["S", "4e", 0.4076, 0.5986, 0.6696], ["O", "4e", 0.0083, 0.6286, 0.7845], ["O", "4e", 0.1789, 0.0753, 0.3466], ["O", "4e", 0.2286, 0.5989, 0.5349], ["O", "4e", 0.2211, 0.5871, 0.0652], ["O", "4e", 0.3685, 0.6226, 0.8453], ["O", "4e", 0.4415, 0.1868, 0.8276], ["O", "4e", 0.4831, 0.0394, 0.1834]], "relaxed_in": "r²SCAN", "starting_structure": "a calculated one from the Materials Project"}, "values": {"electronic_permittivity": 2.18, "refractive_index": 1.48, "principal_refractive_indices": [1.451, 1.484, 1.498], "birefringence": 0.047, "reflectance_below_the_gap": 0.037, "electronic_polarisability_Å3_per_formula_unit": 10.2, "electronic_permittivity_tensor": [[2.23, 0, -0.02], [0, 2.1, 0], [-0.02, 0, 2.22]], "born_charges_e": [{"site": "K", "mean": 1.27, "tensor": [[1.28, -0.01, 0.07], [-0.03, 1.3, 0.01], [0.07, -0.03, 1.23]]}, {"site": "H", "mean": 0.88, "tensor": [[0.8, -0.17, 0.61], [-0.29, 0.43, -0.43], [0.72, -0.29, 1.42]]}, {"site": "S1", "mean": 3.28, "tensor": [[3.57, 0.23, 0.05], [-0.1, 2.94, -0.12], [-0.7, -0.11, 3.33]]}, {"site": "S2", "mean": 3.24, "tensor": [[3.39, -0.24, -0.77], [0.15, 3.02, -0.27], [-0.08, -0.2, 3.32]]}, {"site": "O1", "mean": -1.19, "tensor": [[-1.37, 0.44, -0.43], [0.35, -1.05, 0.3], [-0.14, 0.25, -1.16]]}, {"site": "O2", "mean": -1.14, "tensor": [[-0.87, 0.13, 0.01], [-0.1, -1.64, 0.16], [0.15, 0.1, -0.91]]}, {"site": "O3", "mean": -1.07, "tensor": [[-1.13, -0.01, -0.2], [0.02, -0.76, 0.09], [-0.46, 0.03, -1.31]]}, {"site": "O4", "mean": -1.34, "tensor": [[-0.99, 0.05, -0.16], [0.11, -0.8, 0.08], [-0.17, -0.14, -2.24]]}, {"site": "O5", "mean": -1.51, "tensor": [[-2.12, -0.27, 1.03], [-0.29, -0.8, 0.1], [0.91, 0.11, -1.6]]}, {"site": "O6", "mean": -1.16, "tensor": [[-1.43, 0.44, 0.07], [0.51, -1.17, 0.01], [0.1, -0.11, -0.86]]}, {"site": "O7", "mean": -1.26, "tensor": [[-1.11, -0.57, -0.29], [-0.45, -1.46, -0.35], [-0.39, -0.26, -1.22]]}]}, "ground_state": {"method": "r²SCAN", "program": "dft", "energy_above_hull_meV_per_atom": 0, "magnetic_order": "none"}, "run_times": {"this_property": ["HSE06 single point (44 atoms, 6 k-points): 34 s on 16 vCPUs (Intel Xeon).", "HSE06 DFPT permittivity and Born charges with their ground state (44 atoms, 6 k-points, further k-points of its own for the field's response): 2.9 min on 32 vCPUs (Intel Xeon).", "Together these used 1.7 vCPU-hours."]}}